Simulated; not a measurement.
{"formula": "FeSb2F8", "space_group": "P-1", "property": "relaxed structure and formation energy", "method": {"name": "r²SCAN+U+rVV10 (U = 2.5 eV on Fe)", "program": "dft", "known_error": "On oxides and halides with a U in our tests, it missed measured formation enthalpies by 0.03 eV per atom and volumes by 2% on average; but in 131 F-rich crystals, r²SCAN+rVV10, mostly without a U, made every volume smaller than the measured one, by 6% on average. Its competing phases and elements may have used any of our builds. Put on one zero, their energies agreed within 0.13 meV per atom in nine of ten, but about one magnetic run in fifty ended in another state."}, "notes": ["A learned potential took the relaxation's first steps, and DFT finished it. No distortion of lower symmetry was looked for, except any that an order of spins or orbitals brings, so the crystal may be unstable against one.", "The values with spin–orbit coupling rest on a further run, with no atom moved and the spins started along c. All the others leave it out.", "The hull is built from a list of measured and predicted phases of these elements, in the same method. Most of those were relaxed by a learned potential and then loosely by DFT, which in a few left the potential's cell as it was.", "The energies of the metals with a U, and of O₂, F₂ and Cl₂, each have a shift that is fitted to measured formation enthalpies.", "In our tests on fluorides of Cr and Co, the method favoured the metal's higher valence by about 0.2 eV per metal atom, which bears on the energy above the hull.", "A label such as F1 counts that element's sites, in the structure's order.", "The formation energy is relative to Fe's fitted energy, rhombohedral Sb and F₂'s fitted energy.", "Its gap is called direct or indirect in the zone of the magnetic cell, which is twice as large as the crystal's primitive cell and folds its bands.", "In our tests on five chlorides and bromides, the gap in r²SCAN with a U was up to 1.5 eV too narrow. We have tested no fluoride, whose gap may be several eV too narrow.", "r²SCAN+U+rVV10 can choose the wrong magnetic order, or give one to a crystal that really has none.", "With a U, an order of the d orbitals can distort a crystal far more than it really does."], "caution": "Some of these results are doubtful; see the notes after them.", "values": {"formation_energy_eV_per_atom": -2.478, "energy_above_hull_meV_per_atom": 24, "band_gap_eV": 3.36, "gap_is_direct": false, "least_direct_gap_eV": 3.4, "density_g_per_cm3": 4.74, "volume_Å3_per_atom": 14.38, "magnetic_order": "antiferromagnetic", "kind_of_order_is_decided_in_this_method": true, "net_moment_μB_per_formula_unit": 0.0, "formation_energy_with_spin_orbit_eV_per_atom": -2.469, "band_gap_with_spin_orbit_eV": 3.31, "dimensions_of_bonding": 2, "is_polar": false, "nearest_neighbours_Å": {"Sb–F": 1.98, "Fe–F": 2.0}, "neighbours": {"Fe": "6 F (2 at 2.00, 2 at 2.12 and 2 at 2.13 Å) [FeF₆ octahedron, angles 86 to 94°]", "Sb": "7 F (4 at 1.98 to 2.17, 1 at 2.45 and 2 at 2.83 to 2.86 Å) [1 more F at 3.23 Å]", "F1": "2 Sb at 1.99 and 2.45 Å (113° apart)", "F2": "2 Sb at 2.09 and 2.83 Å and 1 Fe at 2.12 Å", "F3": "1 Fe at 2.00 Å and 2 Sb at 2.17 and 2.86 Å", "F4": "1 Sb at 1.98 Å and 1 Fe at 2.13 Å (Sb–F–Fe 146°)"}, "shortest_distances_of_other_pairs_Å": {"Sb–Sb": 3.71, "Fe–Sb": 3.93}, "lowest_mixture_of_other_formulas": [{"formula": "SbF3", "space_group": "Ama2", "share_of_atoms": 0.727, "formation_energy_eV_per_atom": -2.488, "structure_is_from": "the Materials Project"}, {"formula": "FeF2", "space_group": "P4_2/mnm", "share_of_atoms": 0.273, "formation_energy_eV_per_atom": -2.537, "structure_is_from": "the Materials Project"}], "energy_above_that_mixture_meV_per_atom": 24}, "structure": {"cell": {"a": 5.102, "b": 5.735, "c": 5.905, "alpha": 73.57, "beta": 74.88, "gamma": 77.75}, "sites": [["Fe", "1a", 0, 0, 0], ["Sb", "2i", 0.314, 0.34, 0.3344], ["F", "2i", 0.0926, 0.6309, 0.5861], ["F", "2i", 0.2233, 0.6396, 0.0537], ["F", "2i", 0.2405, 0.0575, 0.6688], ["F", "2i", 0.2762, 0.1209, 0.1432]], "relaxed_in": "r²SCAN+U+rVV10 (U = 2.5 eV on Fe)", "before_relaxation": {"source": "a calculated one from the Alexandria database", "space_group": "C2/m", "cell": {"a": 9.749, "b": 7.148, "c": 5.151, "beta": 109.04}, "sites": [["Fe", "2a", 0, 0, 0], ["Sb", "4i", 0.3309, 0, 0.6966], ["F", "4i", 0.1339, 0, 0.7497], ["F", "4i", 0.402, 0, 0.1132], ["F", "8j", 0.1437, 0.2022, 0.2371]]}}, "notes_on_the_results": {"notes": ["The lowest orders that were compared lie within 1 meV per magnetic atom of each other, so in this method the crystal would order only below about 10 K, if at all, unless other pairs of spins couple more strongly.", "The crystal's relaxation began in space group C2/m with 11 atoms in the primitive cell, and didn't keep that symmetry.", "Through its 6 F, Fe shares edges with 2 Sb, and corners with 6 Sb. Through its 7 F, Sb shares edges with 1 Fe and 3 Sb, and corners with 3 Fe.", "The strongest bonds, judged by their lengths, form layers, and the shortest contact between those is F–F at 2.82 Å.", "No other structure of this formula was found to lie lower.", "Occupations of the d shells' natural orbitals, out of 1 for each spin, with U = 2.5 eV on Fe: Fe, majority 1.00 × 3, 0.99 × 2 and minority 1.00, 0.09, 0.05, 0.03 × 2.", "The electrons with a U may settle in several states, and this is the lowest that a search found in this cell. The orbitals with a U have less symmetry than the starting structure, and the atoms were free to follow."]}, "run_times": {"relaxation_and_ground_state": ["The learned potential PET-OMat, first guess at the structure, which DFT may not use (11 atoms): 14 s on 4 vCPUs (AMD EPYC).", "r²SCAN+U+rVV10 single point, 3 runs (11 atoms): from 8 s (64 k-points, light settings) to 22 s (60 k-points, spin-polarised) on 4 vCPUs (AMD EPYC), summing to 44 s.", "r²SCAN+U+rVV10 single point, 14 runs (spin-polarised): from 5 s (11 atoms, 60 k-points, light settings) to 14 s (22 atoms, 32 k-points, light settings) on 16 vCPUs (AMD EPYC), summing to 2.6 min.", "r²SCAN+U+rVV10 search for the lowest filling of the orbitals, 3 runs (spin-polarised, light settings): from 89 s (11 atoms, 3×3×3 k-mesh) to 1.9 min (22 atoms, 12 k-points) on 4 vCPUs (AMD EPYC), summing to 5.2 min.", "r²SCAN+U+rVV10 relaxation, 5 runs (spin-polarised): from 24 s (11 atoms, 64 k-points, 7 steps) to 42 s (22 atoms, 144 k-points, 2 steps) on 16 vCPUs (AMD EPYC), summing to 2.6 min.", "r²SCAN+U+rVV10 single point with band energies, 4 runs (22 atoms, spin-polarised): from 13 s (24 k-points, bands at 12 k-points) to 51 s (144 k-points, bands at 153 k-points) on 16 vCPUs (AMD EPYC), summing to 2.1 min.", "r²SCAN+U+rVV10+SOC single point with band energies (22 atoms, 24 k-points, bands at 12 k-points): 2.9 min on 16 vCPUs (AMD EPYC).", "Together these used 3.1 vCPU-hours."]}}